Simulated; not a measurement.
{"series": "RuHCl(CO)3* + H* → RuCl(CO)3* + H2*, on the clean faces of conductors", "what_changes": "the face", "about": "These values are gathered from the members' own records, and the series may have further members that aren't given here. A pair of members is compared in the methods that have both. The methods disagree on it if two put it in opposite orders, each by more than any stated margin, and it's otherwise too close to tell if one is within that margin. Signs are counted likewise. A percentage is null where the mean size is within the margin. Agreement between methods doesn't show that they're right.", "quantities": [{"quantity": "the reaction's energy, in eV", "methods_and_checks": ["Plane-wave PAW DFT. rev-vdW-DF2 made the structures and vibrations, from starts that learned potentials proposed, and r²SCAN+rVV10, optB88-vdW and RPBE are single points on those structures. optB88-vdW is close kin to rev-vdW-DF2, so their agreement shows little, and RPBE has no dispersion, so it binds large fragments too weakly. A star marks what is adsorbed. Each fragment is alone in its cell on a clean face, where a film that grows is crowded and rough. Energies are electronic, with no zero-point energy unless they say so. Against 9 binding energies of H, O and small molecules on Ru, Rh and Ir, derived from measurements, the mean absolute error was 0.33 eV (29% of the mean size) in rev-vdW-DF2, 0.49 (43%) in r²SCAN+rVV10, 0.33 (29%) in optB88-vdW and 0.29 (25%) in RPBE. In rev-vdW-DF2, all of them were too strong. RPBE's error is mostly that of NH₃ and two alkanes, which it binds too weakly or not at all. In rev-vdW-DF2, 7 differences between them of over 0.2 eV (0.61 on average) were 25% off, and 100% had the right sign. So rev-vdW-DF2 missed our pass mark (0.2 eV and 25%, with differences under 50% off and 85% right in sign). Trends between faces are barely tested. No measured case had a halogen, a precursor or a large ligand, or was on Mo or a compound. In all 26 whole reactions that were checked against tabulated enthalpies (of metal halides, carbonyls and RuO₄), all four methods put the way from the gaseous precursor to the film too far uphill, by a mean 1.6 to 1.9 eV a molecule (47% to 57% of the mean size). Their spread doesn't show this error, and how it's shared among the steps is unknown."], "members": [{"member": "Ru(0001)", "note": "RuHCl(CO)3* has a ligand that touches its Ru only by another atom than the usual C, which is 2.70 Å away. RuCl(CO)3* has a ligand that touches its Ru only by another atom than the usual C, which is 2.65 Å away.", "rev-vdW-DF2": 0.13, "r²SCAN+rVV10": 0.16, "optB88-vdW": 0.09, "RPBE": 0.14}, {"member": "RuAl(100)", "rev-vdW-DF2": 0.26, "r²SCAN+rVV10": 0.15, "optB88-vdW": 0.4, "RPBE": 0.48}, {"member": "RuAl(110)", "rev-vdW-DF2": -0.03, "r²SCAN+rVV10": 0.03, "optB88-vdW": -0.02, "RPBE": -0.07}], "agreement": {"margin": 0.05, "all methods but RPBE": {"on_each_member's_sign": {"agree": 2, "disagree": 0, "too_close_to_tell": 1}, "on_each_pair's_order": {"agree": 2, "disagree": 0, "too_close_to_tell": 1}}, "all methods": {"on_each_member's_sign": {"agree": 2, "disagree": 0, "too_close_to_tell": 1}, "on_each_pair's_order": {"agree": 2, "disagree": 0, "too_close_to_tell": 1}}, "r²SCAN+rVV10 against rev-vdW-DF2": {"on_each_member's_sign": {"agree": 2, "disagree": 0, "too_close_to_tell": 1}, "on_each_pair's_order": {"agree": 2, "disagree": 0, "too_close_to_tell": 1}, "mean_difference": -0.00667, "mean_absolute_difference_as_percent_of_the_mean_size": 47.6, "mean_absolute_difference_in_changes_between_members_as_percent_of_their_mean_size": 58.6}, "optB88-vdW against rev-vdW-DF2": {"on_each_member's_sign": {"agree": 2, "disagree": 0, "too_close_to_tell": 1}, "on_each_pair's_order": {"agree": 3, "disagree": 0}, "mean_difference": 0.0367, "mean_absolute_difference_as_percent_of_the_mean_size": 45.2, "mean_absolute_difference_in_changes_between_members_as_percent_of_their_mean_size": 62.1}, "RPBE against rev-vdW-DF2": {"on_each_member's_sign": {"agree": 2, "disagree": 0, "too_close_to_tell": 1}, "on_each_pair's_order": {"agree": 3, "disagree": 0}, "mean_difference": 0.0633, "mean_absolute_difference_as_percent_of_the_mean_size": 64.3, "mean_absolute_difference_in_changes_between_members_as_percent_of_their_mean_size": 89.7}}}, {"quantity": "the barrier, as the rise from the reactants to the highest of them, the top and the products, in eV", "methods_and_checks": ["Plane-wave PAW DFT. rev-vdW-DF2 made the structures and vibrations, from starts that learned potentials proposed, and r²SCAN+rVV10, optB88-vdW and RPBE are single points on those structures. optB88-vdW is close kin to rev-vdW-DF2, so their agreement shows little, and RPBE has no dispersion, so it binds large fragments too weakly. A star marks what is adsorbed. Each fragment is alone in its cell on a clean face, where a film that grows is crowded and rough. Energies are electronic, with no zero-point energy unless they say so. Against 15 barriers of small molecules on Ru, Rh, Ir and NiAl, derived from measurements (three are those of functionals that match molecular beams, one of them RPBE), the mean absolute error was 0.41 eV (46% of the mean size) in rev-vdW-DF2, 0.50 (55%) in r²SCAN+rVV10, 0.35 (39%) in optB88-vdW and 0.16 (18%) in RPBE. On average rev-vdW-DF2 put the 7 from the gas 0.56 eV (77%) too low, the 5 splittings on the surface 0.29 eV (31%) too low and the 3 recombinations 0.28 eV (22%) too high. In rev-vdW-DF2, 29 differences between them of over 0.2 eV (0.87 on average) were 58% off, and 86% had the right sign. So rev-vdW-DF2 missed our pass mark (0.2 eV and 25%, with differences under 50% off and 85% right in sign). RPBE met it. Trends between faces are barely tested. No measured case had a halogen, a precursor or a large ligand, or was on Mo or a silicide. In all 26 whole reactions that were checked against tabulated enthalpies (of metal halides, carbonyls and RuO₄), all four methods put the way from the gaseous precursor to the film too far uphill, by a mean 1.6 to 1.9 eV a molecule (47% to 57% of the mean size). Their spread doesn't show this error, and how it's shared among the steps is unknown."], "members": [{"member": "Ru(0001)", "note": "On the lowest proposed path DFT couldn't converge this step's saddle, so the barrier is only an estimate, which may be too high or too low. RuHCl(CO)3* has a ligand that touches its Ru only by another atom than the usual C, which is 2.70 Å away. RuCl(CO)3* has a ligand that touches its Ru only by another atom than the usual C, which is 2.65 Å away.", "rev-vdW-DF2": 0.92, "r²SCAN+rVV10": 0.99, "optB88-vdW": 0.89, "RPBE": 0.79}, {"member": "RuAl(100)", "rev-vdW-DF2": 1.09, "r²SCAN+rVV10": 0.98, "optB88-vdW": 1.25, "RPBE": 1.41}, {"member": "RuAl(110)", "note": "On the lowest proposed path DFT couldn't converge this step's saddle, so the barrier is only an estimate, which may be too high or too low.", "rev-vdW-DF2": 1.38, "r²SCAN+rVV10": 1.61, "optB88-vdW": 1.28, "RPBE": 1.05}], "agreement": {"margin": 0.05, "all methods but RPBE": {"on_each_member's_sign": {"agree": 3, "disagree": 0}, "on_each_pair's_order": {"agree": 1, "disagree": 0, "too_close_to_tell": 2}}, "all methods": {"on_each_member's_sign": {"agree": 3, "disagree": 0}, "on_each_pair's_order": {"agree": 1, "disagree": 1, "too_close_to_tell": 1}}, "r²SCAN+rVV10 against rev-vdW-DF2": {"on_each_member's_sign": {"agree": 3, "disagree": 0}, "on_each_pair's_order": {"agree": 2, "disagree": 0, "too_close_to_tell": 1}, "mean_difference": 0.0633, "mean_absolute_difference_as_percent_of_the_mean_size": 12.1, "mean_absolute_difference_in_changes_between_members_as_percent_of_their_mean_size": 73.9}, "optB88-vdW against rev-vdW-DF2": {"on_each_member's_sign": {"agree": 3, "disagree": 0}, "on_each_pair's_order": {"agree": 2, "disagree": 0, "too_close_to_tell": 1}, "mean_difference": 0.01, "mean_absolute_difference_as_percent_of_the_mean_size": 8.6, "mean_absolute_difference_in_changes_between_members_as_percent_of_their_mean_size": 56.5}, "RPBE against rev-vdW-DF2": {"on_each_member's_sign": {"agree": 3, "disagree": 0}, "on_each_pair's_order": {"agree": 2, "disagree": 1}, "mean_difference": -0.0467, "mean_absolute_difference_as_percent_of_the_mean_size": 23.0, "mean_absolute_difference_in_changes_between_members_as_percent_of_their_mean_size": 141.3}}}]}